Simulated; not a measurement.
{"formula": "La3Cu3Bi4", "space_group": "I-43d", "property": "point defect", "of": {"defect": "Cu vacancy"}, "method": {"name": "r²SCAN+rVV10 supercell at one k-point, searched from several starting structures in PBEsol, corrected for its size, and set against HSE06's band edges", "program": "VASP 6.6.1, with our DFT code for the band edges and the permittivity, and pydefect 0.10.1 for the correction", "known_error": "This sort of defect wasn't checked systematically, but donors' levels deeper than 0.1 eV were 0.4 eV from measured ones on average, and anion vacancies' 0.6 eV; formation energies were 0.5 eV off for Schottky and Frenkel pairs, nearly all in halides, and a like calculation of neutral oxygen vacancies was 0.8 eV off."}, "notes": ["The remaining notes are on the crystal's structure and ground state.", "The ground state's band edges weren't searched for again with spin–orbit coupling, so its gap with that may be too wide. The ground state's two gaps alone don't show whether spin–orbit coupling has inverted the bands.", "With spin–orbit coupling a gap in r²SCAN+rVV10 is usually too narrow, unless the bands are inverted, so it needn't be nearer the real one than the gap without."], "caution": "Some of these results are doubtful; see the notes after them.", "structure": {"cell": {"a": 10.024}, "sites": [["La", "12a", 0.375, 0, 0.25], ["Cu", "12b", 0.875, 0, 0.25], ["Bi", "16c", 0.0805, 0.0805, 0.0805]], "relaxed_in": "r²SCAN+rVV10", "starting_structure": "a calculated one from the Materials Project"}, "values": {"host_band_gap_eV": 0.54, "stable_charges": [0, -1], "transition_levels": [{"charges": "0/-1", "above_valence_band_eV": 0.01, "below_conduction_band_eV": 0.52, "kind": "shallow acceptor"}], "formation_energy_with_fermi_level_at_valence_band_top_eV": {"0": 0.31, "-1": 0.33}, "formation_energy_with_fermi_level_in_mid_gap_eV": 0.06, "growth_for_these_energies": {"favours_the_defect": "most", "chemical_potentials_from_elements_at_0_K_eV": {"Cu": 0.0}, "in_equilibrium_with": ["the phases into which the crystal would decompose, in its place", "elemental Cu"]}}, "ground_state": {"method": "r²SCAN+rVV10", "program": "our DFT code", "energy_above_hull_meV_per_atom": 8, "magnetic_order": "none"}, "notes_on_the_results": {"notes": ["Charges from +1 to −1 were calculated, in a supercell of 60 atoms whose images lie 10.0 Å apart. There, at one mean-value k-point, away from Γ, VASP relaxed five defect structures with PBEsol, and then, with r²SCAN+rVV10, the best at each charge that the defect held. A relaxation stops, often at its first step in the second functional, once it is predicted to gain under 4 meV more in the first or 8 meV in the second, and that gain is counted. One that runs out of steps may have up to 50 meV left. The size correction (after Kumagai and Oba) uses a static permittivity of 28, from our DFT code's perturbation theory with r²SCAN. That functional gives this crystal a direct gap of only 0.49 eV, so the permittivity is a rough one, from a coarse k-mesh that avoids the points of high symmetry.", "Aligned by the mean electrostatic potential, HSE06's valence-band top lies 0.10 eV below r²SCAN+rVV10's, and its conduction-band bottom level with r²SCAN+rVV10's, whose gap is 0.43 eV with the supercell's settings. These values leave out spin–orbit coupling, which narrows the ground state's gap by 0.21 eV. Unless it is said below, a deep level stays put while those edges move, so its depth changes by that edge's shift.", "The level (0/−1) is shallow: no deeper state of its hole was found by a search that began in PBEsol, and a hydrogen-like model with a calculated band mass of 0.84 free-electron masses binds it by roughly 0.015 eV.", "At a charge of −1, its 4 nearest Bi (at first 2.79 Å away) move by under 0.05 Å on average, and its 4 nearest La (at first 3.07 Å away) move about 0.1 Å inwards.", "These energies put the crystal 8 meV per atom above its competing phases of other formulas, which is within the functional's error, so it is taken as level with them, which narrows the chemical potentials' range or fixes them.", "Much of the conduction-band bottom lies on La, whose 4f levels r²SCAN+rVV10 misplaces, so the defect's levels are less sure than usual.", "With the Fermi level less than 0.21 eV below the conduction-band bottom its energy is below zero, so it would form until it had pushed the Fermi level back.", "The remaining notes are on the crystal's structure and ground state.", "In r²SCAN+rVV10, a gap as narrow as this crystal's is often half the real one, or less."]}, "run_times": {"this_property": ["Our DFT code, r²SCAN single point, 2 runs (20 atoms): 20 s (3×3×3 k-mesh) and 39 s (5×5×5 k-mesh) on 4 vCPUs (AMD EPYC).", "Our DFT code, r²SCAN single point with band energies (20 atoms, 4×4×4 k-mesh, bands at 20 k-points): 22 s on 16 vCPUs (AMD EPYC).", "Our DFT code, r²SCAN single point with band energies, 2 runs (20 atoms): 52 s (4×4×4 k-mesh, bands at 9 k-points) and 57 s (32 k-points, bands at 4 k-points) on 4 vCPUs.", "Our DFT code, HSE06 single point with band energies (20 atoms, 3×3×3 k-mesh, bands at 1 k-point): 3.3 min on 16 vCPUs (AMD EPYC).", "Our DFT code, r²SCAN DFPT permittivity and Born charges with their ground state (20 atoms, 3×3×3 k-mesh): 76 s on one H100 GPU.", "Our DFT code, r²SCAN DFPT Γ-point phonons with their ground state (20 atoms, 3×3×3 k-mesh): 2.3 min on one H100 GPU.", "pydefect, finite-size charge corrections, 4 runs: 2 to 3 s each on 4 vCPUs (AMD EPYC), summing to 9 s.", "Its runs, timed or not, include those on the perfect crystal, and any on an element, but not those behind its hull of competing phases."]}}